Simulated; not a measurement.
{"formula": "Fr2NpI6", "space_group": "Fm-3m", "property": "refractive index and optical absorption", "method": {"name": "r²SCAN+rVV10 by independent particles, moved to HSE06's gap, without excitons, local fields, phonons or spin–orbit coupling", "program": "dft", "known_error": "We have no test on magnets, and in our tests on 54 other crystals with direct gaps over 1.2 eV, it missed the refractive index measured below the gap by 3% on average."}, "notes": ["Spin–orbit coupling, which is left out, splits a partly filled f shell, and may change the gap and this spectrum markedly.", "The onsets share the error of HSE06's gap. We have no test on such magnets, and in our tests on four magnetic dioxides of actinides HSE06 missed the measured gap by 0.3 eV on average.", "The remaining notes are on the crystal's structure and ground state.", "Nearly all the compounds of Fr from which the hull is built are copies of like elements' compounds, so a missing competing phase is likelier than usual.", "A partly filled 5f shell has several states in r²SCAN, and a calculation can end in one that is up to 0.1 eV per atom above the lowest, with another gap and another ranking of the magnetic orders.", "The ground state's moments on neptunium are the spins alone, without the orbital moments that spin–orbit coupling brings. The real moments on neptunium, and their order, may be quite different, or they may vanish.", "r²SCAN puts the filled 5f levels of neptunium too high and the empty ones too low, so the real gap may be much wider than r²SCAN's, as it was by 1.5 to 2 eV in our tests of three dioxides.", "With spin–orbit coupling a gap in r²SCAN+rVV10 is usually too narrow, so it needn't be nearer the real one than the gap without.", "r²SCAN+rVV10 can choose the wrong magnetic order, or give one to a crystal that really has none."], "caution": "Some of these results are doubtful; see the notes after them.", "structure": {"cell": {"a": 11.856}, "sites": [["Fr", "8c", 0.25, 0.25, 0.25], ["Np", "4a", 0, 0, 0], ["I", "24e", 0.252, 0, 0]], "relaxed_in": "r²SCAN+rVV10", "starting_structure": "a guess, made by putting other elements into another crystal's structure, with its cell estimated from like compounds, by learned potentials and a fit to DFT's volumes"}, "values": {"refractive_index_at_long_wavelengths": 2.05, "electronic_permittivity": 4.2, "refractive_index_at_589_nm": 2.23, "abbe_number": null, "onset_of_direct_absorption_at_1_per_μm_eV": 2.24, "onset_above_band_gap_eV": 0.09, "onset_of_direct_absorption_at_10_per_μm_eV": 2.85, "direct_absorption_at_589_nm_per_μm": 0, "efficiency_of_an_ideal_solar_cell_0.5_μm_thick_by_direct_absorption_percent": 16.7}, "ground_state": {"method": "r²SCAN+rVV10", "program": "dft", "energy_above_hull_meV_per_atom": 0, "magnetic_order": "antiferromagnetic"}, "notes_on_the_results": {"notes": ["Every transition is moved up by 0.76 eV, which makes the least direct gap 2.22 eV, as in HSE06. The band gap in HSE06 is 2.15 eV, and without phonons nothing is absorbed between the two.", "The transition across r²SCAN+rVV10's least direct gap is forbidden or nearly so: its Kane energy 2|p|²/m is under 0.01 eV. The first transition at that point whose mean Kane energy is 1 eV or more lies 2.38 eV higher.", "The polarisations' onsets lie close together: their spread, from where one reaches 1 per μm to where all do, is 0.04 eV.", "Up to 9 eV, the mean ε₂, smoothed by 0.1 eV, has peaks of 1.3 at 2.9 eV, 4.0 at 4.7 eV, 2.6 at 6.0 eV and 6.8 at 8.3 eV.", "The mean index rises by 0.1262 from 656 to 486 nm, for an Abbe number of 9.7, which doesn't count, since the crystal absorbs at or near those wavelengths.", "Sunlight (AM1.5G) offers 11.5 mA/cm² above the band gap of 2.15 eV, of which a film 500 nm thick on a mirror, with no reflection at its front, absorbs 9.9 by direct transitions. With only the radiative loss of a perfect absorber with that gap, a film's efficiency would be 16.7%.", "In a magnet one shift for all transitions is crude, and those within an ion's own shell, which colour many such crystals, are missing. Its magnetic order, with its orbitals, has less symmetry than the given structure, and so adds to any difference between polarisations. Domains, or warmth, would average that part out. With Np, spin–orbit coupling could lower the edge by anything from almost nothing to about 1.2 eV, and no value from this spectrum is corrected for that. If p, d or f levels of Np and I form a band edge, spin–orbit coupling mixes them, which can brighten a weak or forbidden transition, though not one that parity forbids. r²SCAN+rVV10 misplaces the f levels of Np, so the transitions from or to them are unreliable.", "The order of its spins splits polarisations that the given structure makes alike, so the spread of the onsets is unsure, and the birefringence may owe something to that order.", "The remaining notes are on the crystal's structure and ground state.", "The ground state's band edges weren't searched for again with spin–orbit coupling, so its gap with that may be too wide."]}, "run_times": {"this_property": ["HSE06 single point with band energies, 2 runs (18 atoms, 4 k-points, bands at 2 k-points, spin-polarised): 4.5 to 4.9 min each on 32 vCPUs (Intel Xeon).", "PBEsol+U single point, 2 runs (18 atoms, 4 k-points, spin-polarised): 31 to 35 s each on 4 vCPUs (Intel Xeon).", "PBEsol+U search for the lowest filling of the orbitals (18 atoms, 4 k-points, spin-polarised, light settings): 8.8 min on 4 vCPUs (Intel Xeon).", "r²SCAN+rVV10 single point with independent-particle optics, 2 runs (18 atoms, 64 k-points, spin-polarised): 2.1 min (1 k-point for the optics, 58 empty bands) and 45 min (160 empty bands, k·p interpolation between the k-points) on 16 vCPUs (Intel Xeon).", "Together these used 18 vCPU-hours."]}}